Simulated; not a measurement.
{"material": "amorphous Ta₂O₅", "defect": "F in place of O", "method": "These results are calculated by density functional theory, in the hybrid HSE06 unless a key names another functional. The film is modelled by 6 periodic cells, with no surface, which were chosen from 8 for a low energy and a wide gap. First the learned potential PET-MAD-S 1.6 quenched them from the melt at about 70 K/ps, with springs to keep hot anions from pairing. r²SCAN then aged each by keeping whichever of over 100 local disturbances lowered it, and r²SCAN+rVV10 relaxed it to zero stress. Plain r²SCAN then relaxed its atoms once more. Each site is a random O atom of a cell. The film only relaxes about the defect, and isn't melted or annealed with it, so an impurity that was there during growth may be bonded otherwise. Our plane-wave PAW DFT code relaxed each charge at fixed volume and spin, first in r²SCAN (500 eV) from distorted starts and from the neighbouring charges' structures, and then in HSE06 (450 eV) from the best of those, at Γ. Spin–orbit coupling and zero-point motion are left out. Charged cells have Kumagai and Oba's correction, and vertical levels that of Gake et al., both in our own code, with the film's dielectric constants from perturbation theory in r²SCAN, at Γ in one to three of its cells.", "known_error": "In our tests, mostly on vacancies, H and main-group guests in oxides and nitrides, a site's thermodynamic level in HSE06 moved by 0.05 eV in VASP at the same structures (root mean square), by 0.2 in a cell four times as large, and by 0.2 with 60% more starts, which moved a mean of six sites by 0.1. Most hardly moved, and a few by 1 eV or more. Those starts moved HSE06's vertical levels by 0.4 eV, and formation energies in both HSE06 and r²SCAN by 0.2, apart from two sites in Si₃N₄. Where we compared them, HSE06's gaps of such cells lay from about 1.5 eV under measured ones (SiO₂ and AlN) to about 1 over (Nb₂O₅), so whether a level near an edge is in a real film's gap isn't settled.", "check_against_measurements": "In HSE06, eleven vertical levels in amorphous oxides were 0.9 eV from measured absorption, photoemission and detrapping energies (root mean square), which misses our bar of 0.6, though an absorption also has the attraction that these leave out. The error in a change was 1.2 eV, against 2.1 for predicting none. HSE06's thermodynamic levels in two silicate glasses failed against redox potentials in melts: under 80% of pairs were in order, and changes were worse than predicting none. A melt compensates each charge and these cells don't, and the errors follow the defect's charge, by about 1 eV for each unit.", "definitions": "A level is the Fermi level at which two relaxed charges are equal in energy, whatever barrier lies between them. A vertical level keeps the atoms of its first charge, and has no attraction between electron and hole. Each method's edges are its own highest filled and lowest empty levels of the same cell with nothing added. They can be tail states, and they and the film's own traps can lie on the miscoordinated atoms that a fast quench leaves. U is the level at which a charge gains an electron less that at which it loses one. It is given only at sites where every carrier is on or beside the defect, so its mean needn't be the difference of the mean levels. A carrier counts as spread if under about half of it lies in a sphere of 15 atoms' volume. So small a cell can't hold a shallow, hydrogen-like state. A state with no unpaired electron is spin-restricted. Each method has its own state of each charge, which is the lowest that it found, except that one with a spread carrier has to be 0.7 eV lower to count, and one with a carrier trapped elsewhere 0.5 eV. Charges that weren't tried can be lower, as the film itself can trap further carriers. A bond is any contact within 0.45 Å of the covalent radii's sum that no third atom bridges at over 80°. Formation energies have the Fermi level at the method's own valence edge, and exchange atoms with F₂ molecules and O₂ molecules. They leave out what the glass itself gained, where undoing the defect shows a gain.", "charges_tried": ["+1", "0", "−1"], "sites": 6, "levels": [{"charges": "+1/0", "above_valence_edge_in_hse06_ev": {"mean": 4.59, "standard_deviation": 0.13, "sites": 6}, "below_conduction_edge_in_hse06_ev": {"mean": 0.3, "standard_deviation": 0.14, "sites": 6}, "above_valence_edge_by_site_in_hse06_ev": [4.71, 4.39, 4.66, 4.69, 4.48, 4.58], "above_valence_edge_where_all_carriers_are_on_or_beside_the_defect_in_hse06_ev": {"mean": 4.64, "standard_deviation": 0.11, "sites": 4}, "above_valence_edge_in_r2scan_ev": {"mean": 3.65, "standard_deviation": 0.12, "sites": 6}, "notes_on_hse06": ["At 4 of the 6 sites the spin changes on the atoms beside the F, and hardly on the F itself.", "At 2 of the 6 sites a carrier lies mainly on the film's atoms beyond the defect's first neighbours at charge 0, in a trap that the film has anyway or that the defect made."]}, {"charges": "0/−1", "above_valence_edge_in_hse06_ev": {"mean": 4.51, "standard_deviation": 0.16, "sites": 6}, "below_conduction_edge_in_hse06_ev": {"mean": 0.37, "standard_deviation": 0.16, "sites": 6}, "above_valence_edge_by_site_in_hse06_ev": [4.24, 4.51, 4.6, 4.65, 4.43, 4.66], "above_valence_edge_where_all_carriers_are_on_or_beside_the_defect_in_hse06_ev": {"mean": 4.65, "sites": 1}, "above_valence_edge_in_r2scan_ev": {"mean": 3.77, "standard_deviation": 0.07, "sites": 6}, "notes_on_hse06": ["At 3 of the 6 sites a carrier lies mainly on the film's atoms beyond the defect's first neighbours at charge −1, in a trap that the film has anyway or that the defect made.", "At 2 of the 6 sites a carrier lies mainly on the film's atoms beyond the defect's first neighbours at charge 0 and −1, in a trap that the film has anyway or that the defect made.", "At 1 of the 6 sites the spin changes on the atoms beside the F, and hardly on the F itself."]}, {"charges": "+1/−1", "above_valence_edge_in_hse06_ev": {"mean": 4.55, "standard_deviation": 0.1, "sites": 6}, "below_conduction_edge_in_hse06_ev": {"mean": 0.33, "standard_deviation": 0.1, "sites": 6}, "above_valence_edge_by_site_in_hse06_ev": [4.47, 4.45, 4.63, 4.67, 4.46, 4.62], "above_valence_edge_where_all_carriers_are_on_or_beside_the_defect_in_hse06_ev": {"mean": 4.67, "sites": 1}, "above_valence_edge_in_r2scan_ev": {"mean": 3.71, "standard_deviation": 0.09, "sites": 6}, "notes_on_hse06": ["At 5 of the 6 sites a carrier lies mainly on the film's atoms beyond the defect's first neighbours at charge −1, in a trap that the film has anyway or that the defect made."]}], "vertical_levels": [{"from_charge": "0", "to_charge": "+1", "above_valence_edge_in_hse06_ev": {"mean": 3.78, "standard_deviation": 0.21, "sites": 4}, "below_conduction_edge_in_hse06_ev": {"mean": 1.11, "standard_deviation": 0.2, "sites": 4}, "above_valence_edge_by_site_in_hse06_ev": [4.01, null, 3.65, 3.92, 3.56, null], "notes_on_hse06": ["At 2 of the 6 sites there is no value, as a carrier lay away from the defect, the orbital nearest the gap wasn't the defect's, the changed state wasn't found on it, or a calculation failed. The mean leaves such sites out."]}], "u_by_charge_in_hse06_ev": {"0": {"mean": -0.04, "sites": 1}}, "states_in_hse06": [{"charge": "+1", "sites_where_it_is_the_lowest_of_the_charges_tried_somewhere_in_the_gap": 6, "sites_by_unpaired_electrons": {"0": 6}, "bonds_of_the_added_F": {"Ta": {"mean_number": 2.0, "mean_length_angstrom": 2.1}}, "formation_energy_in_hse06_ev": {"mean": -3.98, "standard_deviation": 0.23, "sites": 6}, "formation_energy_in_r2scan_ev": {"mean": -3.2, "standard_deviation": 0.24, "sites": 6}}, {"charge": "0", "sites_by_where_its_carriers_lie": {"on or beside the defect": 4, "some trapped elsewhere in the film": 2}, "sites_where_it_is_the_lowest_of_the_charges_tried_somewhere_in_the_gap": 2, "sites_by_unpaired_electrons": {"1": 6}, "sites_by_element_with_most_spin": {"Ta": 6}, "the_guests_spin_and_bonds_are_of": "the 4 of these sites with no carrier elsewhere", "spin_on_the_added_F_where_the_state_has_unpaired_electrons": {"mean": 0.03, "standard_deviation": 0.01, "sites": 4}, "bonds_of_the_added_F": {"Ta": {"mean_number": 2.0, "mean_length_angstrom": 2.1}}, "formation_energy_in_hse06_ev": {"mean": 0.6, "standard_deviation": 0.25, "sites": 6}, "formation_energy_in_r2scan_ev": {"mean": 0.45, "standard_deviation": 0.28, "sites": 6}}, {"charge": "−1", "sites_by_where_its_carriers_lie": {"some trapped elsewhere in the film": 5, "on or beside the defect": 1}, "sites_where_it_is_the_lowest_of_the_charges_tried_somewhere_in_the_gap": 6, "sites_by_unpaired_electrons": {"0": 3, "2": 3}, "sites_by_element_with_most_spin": {"Ta": 3}, "the_guests_spin_and_bonds_are_of": "the 1 of these sites with no carrier elsewhere", "bonds_of_the_added_F": {"Ta": {"mean_number": 2.0, "mean_length_angstrom": 2.16}}, "formation_energy_in_hse06_ev": {"mean": 5.11, "standard_deviation": 0.22, "sites": 6}, "formation_energy_in_r2scan_ev": {"mean": 4.23, "standard_deviation": 0.28, "sites": 6}}], "film": {"cells": 6, "atoms_in_a_cell": {"O": 75, "Ta": 30}, "atoms_of_all_its_cells_by_number_of_bonds_in_r2scan": {"O": {"2": 305, "3": 144, "4": 1}, "Ta": {"4": 2, "5": 50, "6": 109, "7": 18, "8": 1}}, "density_in_r2scan_rvv10_g_per_cm3": 7.66, "static_dielectric_constant_in_r2scan": 22.49, "electronic_dielectric_constant_in_r2scan": 4.44, "gap_in_hse06_ev": 4.88, "gap_in_r2scan_ev": 3.78, "cells_found_to_trap_one_hole_stably_with_nothing_added_in_hse06": "6 of 6", "level_of_that_hole_above_valence_edge_in_hse06_ev": {"mean": 1.01, "standard_deviation": 0.08, "sites": 6}, "cells_found_to_trap_one_electron_stably_with_nothing_added_in_hse06": "6 of 6", "level_of_that_electron_above_valence_edge_in_hse06_ev": {"mean": 4.6, "standard_deviation": 0.14, "sites": 6}}, "run_times": ["a batch of r²SCAN relaxations in our DFT code, 57 runs (105 atoms): 12 to 595 s each on 16 vCPUs (AMD EPYC).", "a batch of HSE06 relaxations in our DFT code, 33 runs (2 to 105 atoms): 12 to 847 s each on 16 vCPUs (AMD EPYC).", "a batch of HSE06 single points in our DFT code, 4 runs (105 atoms): 35 to 118 s each on 16 vCPUs (AMD EPYC)."]}